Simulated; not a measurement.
{"formula": "AgFe(CO3)2", "space_group": "R-3", "property": "Bader charges", "method": {"name": "r²SCAN+U (U = 2.5 eV on Fe), with Bader's analysis of the density", "program": "our DFT code", "known_error": "In our tests on over 100 crystals, our DFT code's and VASP's mean charges of an element differed by 0.01 e in the median, and by about 0.3 e at most, in perchlorates, where our DFT code's match a calculation with all the electrons."}, "notes": ["A Bader charge is not an oxidation state: in a salt it's usually smaller, and in an alloy it also counts how the atoms share the space.", "Our own script averages the atoms' charges, and gives any maximum of the density on a bond between two like atoms of a non-metal or metalloid to those atoms.", "The remaining notes are on the crystal's structure and ground state.", "A non-collinear magnetic order, of which none was calculated, may be lower.", "In our tests on oxides, the gap in r²SCAN with a U missed measured ones by 0.5 eV on average, and was about as often too wide as too narrow.", "r²SCAN+U can choose the wrong magnetic order, or give one to a crystal that really has none."], "values": {"mean_charges_e": {"Ag": 0.79, "Fe": 2.02, "C": 2.39, "O": -1.26}, "mean_basin_volumes_Å3": {"Ag": 18.1, "Fe": 7.7, "C": 3.1, "O": 12.8}}, "structure": {"cell": {"a": 4.797, "c": 16.345}, "sites": [["Ag", "3a", 0, 0, 0], ["Fe", "3b", 0, 0, 0.5], ["C", "6c", 0, 0, 0.2366], ["O", "18f", 0.0418, 0.2861, 0.2378]], "relaxed_in": "r²SCAN+U (U = 2.5 eV on Fe)", "starting_structure": "a calculated one from the Alexandria database"}, "ground_state": {"method": "r²SCAN+U", "program": "our DFT code", "energy_above_hull_meV_per_atom": 0, "magnetic_order": "antiferromagnetic"}, "run_times": {"this_property": ["Our DFT code, r²SCAN+U single point with Bader charges (20 atoms, 216 k-points, spin-polarised): 48 s on 16 vCPUs (AMD EPYC)."]}}